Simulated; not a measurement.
{"formula": "ZrCr2", "space_group": "Imma", "property": "relaxed structure and ground state", "method": {"name": "r²SCANh", "program": "dft", "in_general": "The crystal is relaxed with density functional theory in a plane-wave PAW code, using r²SCANh, a hybrid of r²SCAN with a tenth of exact exchange, with spin. DFT starts from a learned potential's guess (PET-MAD or PET-OMat) where that lies near the starting structure, and from the starting structure too where the guess goes far. A few collinear magnetic orders are tried wherever a moment survives, and the relaxation keeps the starting symmetry unless such an order lowers it. All this is at 0 K, for perfectly ordered crystals, without zero-point energy, spin–orbit coupling, a Hubbard U or long-range dispersion forces. Here r²SCAN relaxes each crystal first and searches its magnetic orders. r²SCANh then relaxes it again on a coarser k-mesh, and its energy is corrected to the usual mesh by the change that r²SCAN shows between the two. That leaves an error of about 2 meV per atom in an insulator, and up to 20 in a metal. Where both functionals give a crystal no moments and a gap of over 0.15 eV, and r²SCAN shows that the coarser mesh displaces its structure, that is corrected in the same way.", "caveats": ["In a magnetic alloy or element, r²SCANh has several states of the d orbitals, and one of lower symmetry may lie below this one. In our tests in HSE06 one did in four of eight such metals, by 0.04 to 0.21 eV per atom."]}, "notes": ["In a magnetic alloy or element, r²SCANh has several states of the d orbitals, and one of lower symmetry may lie below this one. In our tests in HSE06 one did in four of eight such metals, by 0.04 to 0.21 eV per atom.", "r²SCANh began from r²SCAN's result, and ran on a coarser k-mesh. Its energy is corrected to the usual mesh by the change that r²SCAN shows between the two, which in a metal leaves it uncertain by 5 to 20 meV per atom."], "values": {"volume_Å3_per_atom": 17.75, "density_g_per_cm3": 6.09, "formation_energy_eV_per_atom": 0.138, "band_gap_eV": 0.0, "magnetic_order": "ferrimagnetic", "net_spin_moment_μB_per_formula_unit": 0.11, "largest_atomic_spin_moment_μB": 3.27}, "structure": {"cell": {"a": 5.448, "b": 5.519, "c": 7.083}, "sites": [["Zr", "4e", 0, 0.25, 0.6265], ["Cr", "4a", 0, 0, 0], ["Cr", "4c", 0.25, 0.25, 0.25]], "relaxed_in": "r²SCANh", "starting_structure": "a measured one from the Crystallography Open Database", "before_relaxation": {"space_group": "Fd-3m", "origin_choice": 2, "cell": {"a": 7.215}, "sites": [["Zr", "8a", 0.125, 0.125, 0.125], ["Cr", "16d", 0.5, 0.5, 0.5]]}}, "measured": ["Measured at an unlisted temperature, in space group Fd-3m: a = 7.215 Å (Doklady Akademii Nauk SSSR 161, 1378, 1965; COD 1524738). The relaxed volume is 13.4% larger. The relaxed crystal is less symmetric than the measured one: its cell's shape differs by strains of up to 6.0%, and its atoms are displaced by up to 0.01 Å."], "notes_on_the_results": {"notes": ["Relaxed ZrCr₂: space group Imma, which is within 0.1 Å of space group I4_1/amd, 6 atoms in the primitive cell, 17.75 Å³ per atom, 6.09 g/cm³", "The crystal began in space group Fd-3m with 6 atoms in the primitive cell, and lost some of that symmetry.", "Neighbours: Zr has 12 Cr at 2.98 to 3.20 Å and 4 Zr (2 at 3.24 and 2 at 3.29 Å). Cr1 has 6 Cr (4 at 2.63 and 2 at 2.76 Å) and 6 Zr (2 at 2.98 and 4 at 3.18 Å) [icosahedron]. Cr2 has 6 Cr (4 at 2.63 and 2 at 2.72 Å) and 6 Zr (2 at 2.99 and 4 at 3.20 Å) [icosahedron].", "Formation energy: 0.138 eV per atom, from ω-Zr (space group P6/mmm; r²SCANh puts this form 13 meV per atom lower than hcp Zr) and antiferromagnetic bcc Cr (space group Im-3m).", "Magnetism: ferrimagnetic, with a net moment of 0.11 μB per formula unit (μ₀M = 0.023 T). Its opposed Cr moments are equal, as in an antiferromagnet, and it counts as ferrimagnetic only because no symmetry relates their sites. Spins are opposed in all of the Cr1–Cr2 pairs at 2.63 Å and in none of the Cr2–Cr2 pairs at 2.72 Å. The moments within atomic spheres, whose radii are about 0.4 of each atom's shortest bond and so grow with it, are Zr 0.07, Cr1 −3.26, Cr2 3.27 μB. This order is the lowest that a search in r²SCAN found from 17 collinear starts. In r²SCAN itself, the best order with opposed spins lies 90 meV per Cr below parallel spins.", "r²SCAN had relaxed the crystal to 16.70 Å³ per atom.", "Band gap (r²SCANh): none, so it is a metal."]}, "run_times": {"this_calculation": ["r²SCAN single point, 19 runs: from 5 s (6 atoms, 432 k-points, light settings) to 96 s (12 atoms, 256 k-points, spin-polarised, light settings) on 4 vCPUs (Intel Xeon), summing to 7.9 min.", "r²SCAN single point, 4 runs (spin-polarised): from 13 s (6 atoms, 10×10×10 k-mesh) to 21 s (12 atoms, 490 k-points) on 16 vCPUs, summing to 68 s.", "r²SCAN relaxation (6 atoms, 432 k-points, 5 steps): 7 s on 4 vCPUs (Intel Xeon).", "r²SCAN relaxation, 4 runs (spin-polarised): from 9 s (6 atoms, 7×7×7 k-mesh, 7 steps) to 84 s (12 atoms, 216 k-points, 9 steps) on 16 vCPUs, summing to 2.0 min.", "r²SCAN single point, 8 runs (spin-polarised, light settings): from 11 s (6 atoms, 7×7×7 k-mesh) to 7.4 min (12 atoms, 256 k-points) on 4 vCPUs (Intel Xeon), summing to 12 min.", "r²SCANh single point, 2 runs (6 atoms, 5×5×5 k-mesh, spin-polarised): 92 to 96 s each on 16 vCPUs (AMD EPYC).", "r²SCANh relaxation (6 atoms, 5×5×5 k-mesh, spin-polarised, 7 steps): 12 min on 16 vCPUs (Intel Xeon).", "Together these used 6.3 vCPU-hours."]}}